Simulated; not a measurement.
{"series": "The ions of HfF₂₋ₙ(NH2)ₙ, in the gas", "what_changes": "the number of F ligands that NH2 replaces, n", "about": "These values are gathered from the members' own records, and the series may have further members that aren't given here. A pair of members is compared in the methods that have both. The methods disagree on it if two put it in opposite orders, each by more than any stated margin, and it's otherwise too close to tell if one is within that margin. Signs are counted likewise. A percentage is null where the mean size is within the margin. Agreement between methods doesn't show that they're right.", "quantities": [{"quantity": "the vertical ionisation energy, in eV", "methods_and_checks": ["Single points in PySCF, in a triple-zeta basis with diffuse functions (quadruple zeta for CCSD(T)), on ωB97X-D3(BJ) structures, with a shared spin–orbit shift and, unless the value is vertical, zero-point energy. A member may never have been made. The check that follows covers only the members that are marked as within it. On 24 measured vertical ionisation energies of transition metals' compounds (d⁰ and d¹⁰ halides and oxides, metallocenes and two carbonyls), ωB97M-V is off by a mean of 0.22 eV (2.3%), which passes the limit of 5% that was set beforehand, as do its trends."], "members": [{"member": "HfF2", "ωB97M-V": 8.05, "PBE0-D3(BJ)": 7.84, "r²SCAN-D4": 7.84, "B2GP-PLYP-D3(BJ)": 7.94, "CCSD(T)": 8.1}, {"member": "HfF(NH2)", "ωB97M-V": 7.28, "PBE0-D3(BJ)": 7.06, "r²SCAN-D4": 7.06, "B2GP-PLYP-D3(BJ)": 7.15, "CCSD(T)": 7.34}, {"member": "Hf(NH2)2", "ωB97M-V": 6.63, "PBE0-D3(BJ)": 6.4, "r²SCAN-D4": 6.26, "B2GP-PLYP-D3(BJ)": 6.5, "CCSD(T)": 6.69}], "agreement": {"margin": 0.05, "all methods": {"on_each_member's_sign": {"agree": 3, "disagree": 0}, "on_each_pair's_order": {"agree": 3, "disagree": 0}}, "PBE0-D3(BJ) against ωB97M-V": {"on_each_member's_sign": {"agree": 3, "disagree": 0}, "on_each_pair's_order": {"agree": 3, "disagree": 0}, "mean_difference": -0.22, "mean_absolute_difference_as_percent_of_the_mean_size": 3.0, "mean_absolute_difference_in_changes_between_members_as_percent_of_their_mean_size": 1.4}, "r²SCAN-D4 against ωB97M-V": {"on_each_member's_sign": {"agree": 3, "disagree": 0}, "on_each_pair's_order": {"agree": 3, "disagree": 0}, "mean_difference": -0.267, "mean_absolute_difference_as_percent_of_the_mean_size": 3.6, "mean_absolute_difference_in_changes_between_members_as_percent_of_their_mean_size": 11.3}, "B2GP-PLYP-D3(BJ) against ωB97M-V": {"on_each_member's_sign": {"agree": 3, "disagree": 0}, "on_each_pair's_order": {"agree": 3, "disagree": 0}, "mean_difference": -0.123, "mean_absolute_difference_as_percent_of_the_mean_size": 1.7, "mean_absolute_difference_in_changes_between_members_as_percent_of_their_mean_size": 1.4}, "CCSD(T) against ωB97M-V": {"on_each_member's_sign": {"agree": 3, "disagree": 0}, "on_each_pair's_order": {"agree": 3, "disagree": 0}, "mean_difference": 0.0567, "mean_absolute_difference_as_percent_of_the_mean_size": 0.8, "mean_absolute_difference_in_changes_between_members_as_percent_of_their_mean_size": 0.7}}}, {"quantity": "the adiabatic ionisation energy, in eV", "methods_and_checks": ["Single points in PySCF, in a triple-zeta basis with diffuse functions (quadruple zeta for CCSD(T)), on ωB97X-D3(BJ) structures, with a shared spin–orbit shift and, unless the value is vertical, zero-point energy. A member may never have been made. Each ion has the lowest form that any start reached. Other isomers weren't searched for, and may lie lower. The check that follows covers only the members that are marked as within it. On 23 measured adiabatic ionisation energies of transition metals' compounds (small oxides, carbonyls, Cp compounds and three monofluorides), ωB97M-V is off by a mean of 0.22 eV (2.9%), which passes the limit of 5% that was set beforehand, as do its trends."], "members": [{"member": "HfF2", "ωB97M-V": 7.78, "PBE0-D3(BJ)": 7.52, "r²SCAN-D4": 7.48, "B2GP-PLYP-D3(BJ)": 7.68, "CCSD(T)": 7.86}, {"member": "HfF(NH2)", "ωB97M-V": 7.0, "PBE0-D3(BJ)": 6.73, "r²SCAN-D4": 6.68, "B2GP-PLYP-D3(BJ)": 6.89, "CCSD(T)": 7.1}, {"member": "Hf(NH2)2", "ωB97M-V": 6.36, "PBE0-D3(BJ)": 6.1, "r²SCAN-D4": 5.88, "B2GP-PLYP-D3(BJ)": 6.26, "CCSD(T)": 6.47}], "agreement": {"margin": 0.05, "all methods": {"on_each_member's_sign": {"agree": 3, "disagree": 0}, "on_each_pair's_order": {"agree": 3, "disagree": 0}}, "PBE0-D3(BJ) against ωB97M-V": {"on_each_member's_sign": {"agree": 3, "disagree": 0}, "on_each_pair's_order": {"agree": 3, "disagree": 0}, "mean_difference": -0.263, "mean_absolute_difference_as_percent_of_the_mean_size": 3.7, "mean_absolute_difference_in_changes_between_members_as_percent_of_their_mean_size": 0.7}, "r²SCAN-D4 against ωB97M-V": {"on_each_member's_sign": {"agree": 3, "disagree": 0}, "on_each_pair's_order": {"agree": 3, "disagree": 0}, "mean_difference": -0.367, "mean_absolute_difference_as_percent_of_the_mean_size": 5.2, "mean_absolute_difference_in_changes_between_members_as_percent_of_their_mean_size": 12.7}, "B2GP-PLYP-D3(BJ) against ωB97M-V": {"on_each_member's_sign": {"agree": 3, "disagree": 0}, "on_each_pair's_order": {"agree": 3, "disagree": 0}, "mean_difference": -0.103, "mean_absolute_difference_as_percent_of_the_mean_size": 1.5, "mean_absolute_difference_in_changes_between_members_as_percent_of_their_mean_size": 0.7}, "CCSD(T) against ωB97M-V": {"on_each_member's_sign": {"agree": 3, "disagree": 0}, "on_each_pair's_order": {"agree": 3, "disagree": 0}, "mean_difference": 0.0967, "mean_absolute_difference_as_percent_of_the_mean_size": 1.4, "mean_absolute_difference_in_changes_between_members_as_percent_of_their_mean_size": 2.1}}}, {"quantity": "the adiabatic electron affinity, in eV"}, {"quantity": "the peak of the total cross section for ionisation by electrons, in Å²", "methods_and_checks": ["The binary-encounter-Bethe (BEB) model, on PySCF's Hartree–Fock orbitals with its threshold moved to DFT's ionisation energy, or on G₀W₀'s levels from ωB97X-D3(BJ). Both have core potentials beyond Ne. On 1 measured peak cross section of a transition metal's compound, BEB on Hartree–Fock's levels is off by 0.30 Å² (2.0%), but that is too few to judge."], "members": [{"member": "HfF2", "BEB on Hartree–Fock's levels": 6.18, "BEB on G₀W₀'s levels": 7.18}, {"member": "HfF(NH2)", "BEB on Hartree–Fock's levels": 8.26, "BEB on G₀W₀'s levels": 9.43}, {"member": "Hf(NH2)2", "BEB on Hartree–Fock's levels": 10.8, "BEB on G₀W₀'s levels": 12.1}], "agreement": {"BEB on G₀W₀'s levels against BEB on Hartree–Fock's levels": {"on_each_member's_sign": {"agree": 3, "disagree": 0}, "on_each_pair's_order": {"agree": 3, "disagree": 0}, "mean_difference": 1.16, "mean_absolute_difference_as_percent_of_the_mean_size": 13.7, "mean_absolute_difference_in_changes_between_members_as_percent_of_their_mean_size": 6.5}}}, {"quantity": "the mean static electronic polarisability, in Å³", "methods_and_checks": ["ωB97M-V without its VV10 term, in PySCF, with all electrons in x2c-TZVPPall and diffuse functions. The polarisability is the electronic part alone, from the dipole in small static fields. The check that follows covers only the members that are marked as within it. On 16 measured polarisabilities (of hydrides, halides, three metallocenes and OsO4), ωB97M-V is off by a mean of 0.31 Å³ (3.6%), which passes the limit of 6% that was set beforehand, as do its trends."], "members": [{"member": "HfF2", "ωB97M-V": 9.96}, {"member": "HfF(NH2)", "ωB97M-V": 12.3}, {"member": "Hf(NH2)2", "ωB97M-V": 14.6}]}]}